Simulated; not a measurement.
{"formula": "Hf3O3N2", "space_group": "Cm", "property": "point defect", "of": {"defect": "S on N's site", "site": ["N", "2a", 0.8168, 0, 0.0552]}, "method": {"name": "r²SCAN supercell at one k-point, searched from several starting structures in PBEsol, relaxed in VASP, given its energies by single points in our DFT code, corrected for its size, and set against HSE06's band edges", "program": "VASP 6.6.1 for the supercells' structures, with our DFT code for their energies, our DFT code for the band edges and the permittivity, and pydefect 0.10.1 for the correction", "known_error": "Twenty donors' levels were 0.15 eV from measured ones on average, but the seven deeper than 0.1 eV were 0.4 off and the worst 1.4; formation energies were 0.5 eV off for Schottky and Frenkel pairs, nearly all in halides, and a like calculation of neutral oxygen vacancies was 0.8 eV off. All those tests but the oxygen vacancies' had VASP's energies for the supercells, and not our DFT code's. The cells weren't relaxed again in our DFT code, which would usually change the energies only slightly. A capture's relaxation and emission peak are more sensitive to that."}, "notes": ["The remaining notes are on the crystal's structure and ground state.", "The gap in r²SCAN is typically 20 to 30% too narrow, by our tests."], "caution": "Some of these results are doubtful; see the notes after them.", "structure": {"cell": {"a": 10.568, "b": 3.988, "c": 10.609, "beta": 90.64}, "sites": [["Hf", "2a", 0, 0, 0], ["Hf", "2a", 0.0063, 0, 0.3844], ["Hf", "2a", 0.055, 0, 0.6908], ["Hf", "2a", 0.6798, 0, 0.1912], ["Hf", "2a", 0.7188, 0, 0.4992], ["Hf", "2a", 0.7263, 0, 0.8844], ["O", "2a", 0.1095, 0, 0.1823], ["O", "2a", 0.5532, 0, 0.0202], ["O", "2a", 0.6149, 0, 0.6883], ["O", "2a", 0.8179, 0, 0.3276], ["O", "2a", 0.9054, 0, 0.8198], ["O", "2a", 0.9073, 0, 0.5551], ["N", "2a", 0.1588, 0, 0.8652], ["N", "2a", 0.1623, 0, 0.5205], ["N", "2a", 0.5637, 0, 0.3606], ["N", "2a", 0.8168, 0, 0.0552]], "relaxed_in": "r²SCAN", "starting_structure": "a calculated one from the Alexandria database"}, "values": {"host_band_gap_eV": 4.55, "stable_charges": [1, 0, -1, -2, -3], "transition_levels": [{"charges": "+1/0", "above_valence_band_eV": 3.76, "below_conduction_band_eV": 0.78, "kind": "electron localised at the defect"}, {"charges": "0/-1", "above_valence_band_eV": 3.81, "below_conduction_band_eV": 0.73}, {"charges": "-1/-2", "above_valence_band_eV": 4.12, "below_conduction_band_eV": 0.42}, {"charges": "-2/-3", "above_valence_band_eV": 4.47, "below_conduction_band_eV": 0.08}], "formation_energy_with_fermi_level_at_valence_band_top_eV": {"+1": -1.12, "0": 2.64, "-1": 6.46, "-2": 10.58, "-3": 15.05}, "formation_energy_with_fermi_level_in_mid_gap_eV": 1.15, "growth_for_these_energies": {"favours_the_defect": "most", "chemical_potentials_from_elements_at_0_K_eV": {"S": -2.31, "N": -1.79}, "in_equilibrium_with": ["the phases into which the crystal would decompose, in its place", "solid HfO₂ from the Materials Project", "solid Hf₂ON₂ from the Materials Project", "solid HfN from OQMD", "solid Hf₂N₂S (structure by analogy)"]}, "unpaired_electrons": {"+1": 0, "0": 1, "-1": null, "-2": 1, "-3": 0}, "capture_of_a_carrier": {"charge_before": 0, "captures": "hole", "zero_phonon_line_eV": 3.76, "relaxation_energy_eV": 0.96, "mean_phonon_energy_meV": 51, "huang_rhys_factor": 18.8, "classical_barrier_to_nonradiative_capture_eV": 2.06, "emission_peak_if_radiative_eV": 2.81, "emission_width_at_300_K_eV": 0.6}}, "ground_state": {"method": "r²SCAN", "program": "our DFT code", "energy_above_hull_meV_per_atom": 58, "magnetic_order": "none"}, "notes_on_the_results": {"notes": ["Charges from +1 to −3 were calculated, in a supercell of 80 atoms whose images lie 10.6 Å apart. There, at one mean-value k-point, away from Γ, VASP relaxed 26 defect structures with PBEsol, and then, with r²SCAN, the best at each charge that the defect held. A relaxation stops, often at its first step in the second functional, once it is predicted to gain under 4 meV more in the first or 8 meV in the second, and that gain is counted. One that runs out of steps may have up to 50 meV left. The size correction (after Kumagai and Oba) uses a static permittivity of 13 to 22 by axis. Of three sites it is on the one that is lowest at a charge of +1, by 0.55 and 1.00 eV in PBEsol. Its other charges were started only there, and on another site its levels may differ. Of the four sites that N has, only three were calculated.", "Aligned by the mean electrostatic potential, HSE06's valence-band top lies 0.50 eV below r²SCAN's, and its conduction-band bottom 0.33 eV above r²SCAN's, whose gap is 3.72 eV with the supercell's settings. These values leave out spin–orbit coupling, which narrows the ground state's gap by 0.02 eV. Unless it is said below, a deep level stays put while those edges move, so its depth changes by that edge's shift.", "The formation energies and levels are from single points in our DFT code with r²SCAN, at the same k-point, on the structures that VASP relaxed: the perfect cell's and the defect's at charges of +1, 0, −1, −2 and −3, and also as the trapped electron distorts it. The elements' energies are our DFT code's too, as the chemical potentials are. The structures, the spins, the orbitals that decide which states count and the relaxation that follows a capture are VASP's. So are r²SCAN's own gap and band edges above, and the energy by which the perfect crystal traps a carrier, which therefore compares only roughly with the energies here.", "At the level (+1/0) the electron is localised on a pair of Hf that were 3.39 Å apart. Its energy is taken from the orbital that it fills, in the distorted cell with that orbital empty, since r²SCAN would spread it out, and moves with the conduction-band bottom from r²SCAN to HSE06.", "At a charge of +1, it has 3 Hf at 2.41 to 2.51 Å and 3 O at 2.88 to 2.93 Å, where N had 3 Hf at 2.03 to 2.06 Å and 2 O at 2.68 to 2.89 Å, and lies 0.8 Å off the site. At a charge of −1, it has 3 Hf at 2.45 to 2.74 Å and 2 O at 2.72 to 2.82 Å, where N had 3 Hf at 2.03 to 2.06 Å, and lies 1.5 Å off the site. At a charge of −2, with one unpaired electron and 82% of the atoms' spin on three Hf, it has 3 Hf at 2.41 to 2.68 Å and 2 O at 2.73 to 2.84 Å, where N had 3 Hf at 2.03 to 2.06 Å, and lies 1.5 Å off the site. At a charge of −3, it has 3 Hf at 2.38 to 2.67 Å and 2 O at 2.73 to 2.87 Å, where N had 3 Hf at 2.03 to 2.06 Å, and lies 1.5 Å off the site. At a charge of 0 the defect has the localised electron. It is shared by two Hf, which close from 3.39 to 3.16 Å and hold 40% and 27% of its orbital.", "These energies put the crystal 39 meV per atom above its competing phases of other formulas, so it is taken as level with them, which narrows the chemical potentials' range or fixes them.", "At a charge of 0 the defect can capture a hole from the valence-band top, which frees 3.76 eV. The atoms then move, by 3.2 amu^½ Å in mass-weighted distance, and give 0.96 eV to phonons, so the emission peaks at 2.81 eV. Of that relaxation, 0.27 eV is the correction for the cell's size, mostly for the ions' polarisation beyond it. The motion and its forces are only those within the cell. By the forces that set off that motion, the phonons' mean energy is 51 meV, and so the Huang–Rhys factor is 19. That makes the band 0.52 eV wide at half its height in the cold, and 0.60 eV at 300 K. The two states' parabolas cross 2.1 eV up, which is the classical barrier to capture without light. Any error in HSE06's gap passes into these energies. Stiff modes rule the phonons' mean energy, so the Huang–Rhys factor is a lower bound. The hole is taken from its band's edge, though by this method it first traps itself in this crystal, by perhaps 0.15 eV, which would lower the zero-phonon line by as much. In our tests in GaN, this method's emission peaks were 0.15 to 0.9 eV too low.", "The spin isn't settled, since with two unpaired electrons the charge of −1 lies only about 0.12 eV higher than with none. That near the conduction-band bottom, and at so high a charge, (−2/−3) may not lie in the gap at all, given the error of the correction for the cell's size.", "Whether the perfect crystal traps an electron as deeply isn't known.", "N₂ and O₂ are taken as no richer than at 1000 K and 1 bar, and all else is at 0 K. With the Fermi level less than 1.12 eV above the valence-band top its energy is below zero, so it would form until it had pushed the Fermi level back. The supercell's shape and volume were held, and the strain around this S reaches its images, so the formation energies may be too high or too low.", "The level (−2/−3) lies inside r²SCAN's own conduction band, and would leave the gap if it moved with that edge to HSE06's. The charge 0 is stable by only 0.02 eV, which is within this method's error, so it may not be stable at all. Each charge's spin was chosen at a k-point that splits degenerate levels, and in PBEsol unless another came close there, so a higher one may be the true one. Only the nearest neighbours are listed, so longer bonds may be left out. HSE06 often makes so wide a gap too narrow, by a few tenths of an eV or, in the widest, by over 2 eV, so levels may lie further from one edge or both than is given, and one just inside the true gap may be missed. The edges' error also passes into the formation energies of charged states, and of those with a shallow or localised carrier.", "The remaining notes are on the crystal's structure and ground state.", "The crystal lies 58 meV per atom above another structure of this formula, one from our own calculations in space group Cmc2_1."]}, "run_times": {"this_property": ["Our DFT code, r²SCAN single point (16 atoms, 48 k-points): 26 s on 4 vCPUs (Intel Xeon).", "Our DFT code, HSE06 single point with band energies (16 atoms, 24 k-points, bands at 5 k-points): 3.0 min on 16 vCPUs (Intel Xeon).", "Our DFT code, r²SCAN single point with band energies (16 atoms, 96 k-points, bands at 4 k-points): 47 s on 4 vCPUs (Intel Xeon).", "Our DFT code, r²SCAN DFPT Γ-point phonons, permittivity and Born charges with their ground state (16 atoms, 48 k-points, further k-points of its own for the field's response): 94 s on 16 vCPUs (Intel Xeon).", "pydefect, finite-size charge corrections, 36 runs: 2 to 4 s each on 4 vCPUs, summing to 87 s.", "Our DFT code, r²SCAN single point, 7 runs (80 atoms, 1 k-point): from 22 s to 2.2 min (spin-polarised, charged cell) on 4 vCPUs (Intel Xeon), summing to 7.2 min.", "Our DFT code, r²SCAN single point with band energies (16 atoms, 96 k-points, bands at 15 k-points): 40 s on 4 vCPUs (Intel Xeon).", "Its runs, timed or not, include those on the perfect crystal, and any on an element, but not those behind its hull of competing phases."]}}